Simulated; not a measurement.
{"formula": "FeOsO4", "space_group": "I4_1md", "property": "phonon spectrum", "method": {"name": "harmonic phonons by finite displacements in r²SCAN+U", "program": "The DFT code for the forces and phonopy 4.13 for the dynamical matrices, with our own scripts for the force constants, their interpolation and the sums", "known_error": "In our tests of r²SCAN on magnetic insulators, mostly with a U, the highest optical frequency at Γ, without any longitudinal shift, was typically 1% from the measured one and at worst 35% (17 crystals), and the entropy, which lacks the spins' part, up to 22% too low (4). Those tests had phonopy's usual interpolation, and not this one, which hasn't been tested against measurement. It's least sure for the softest sound waves, which it can make too stiff or too soft, and so for the displacements, above all in layers, chains or molecules."}, "notes": ["The force constants are from frozen waves at 4 distinct wavevectors, on a superlattice that is at least 11 Å across.", "The sums over the modes are given whether or not the crystal survives to each temperature, and leave out anharmonicity, thermal expansion and the spins' part.", "An instability between the calculated wavevectors could be missed, as could a weak one to a uniform strain.", "The Debye temperature is that of a Debye spectrum with the same mean frequency, and can lie far from the usual one, which rests on the sound waves.", "Wavevectors q are in the reciprocal axes of the conventional cell.", "The values leave out spin–orbit coupling.", "The remaining notes are on the crystal's structure and ground state.", "The ground state's two gaps alone don't show whether spin–orbit coupling has inverted the bands.", "The magnetic orders were compared without spin–orbit coupling, which is strong on Os, and can change which is lowest.", "r²SCAN+U can choose the wrong magnetic order, or give one to a crystal that really has none."], "caution": "Some of these results are doubtful; see the notes after them.", "structure": {"cell": {"a": 6.481, "c": 6.088}, "sites": [["Fe", "4a", 0, 0, 0], ["Os", "4a", 0, 0, 0.4872], ["O", "8b", 0, 0.198, 0.2507], ["O", "8b", 0, 0.1982, 0.7312]], "relaxed_in": "r²SCAN+U (U = 2.5 eV on Fe)", "starting_structure": "a calculated one from the Open Quantum Materials Database"}, "values": {"has_imaginary_modes": false, "highest_frequency_cm-1": 766, "optical_frequencies_at_gamma_cm-1": [128, 128, 134, 147, 197, 197, 233, 233, 287, 291, 298, 298, 309, 316, 344, 344, 363, 404, 413, 413, 431, 480, 498, 498, 537, 577, 577, 638, 638, 692, 715, 720, 763], "frequencies_at_zone_boundary_cm-1": {"q = (1/2, 0, 1/2)": [85, 112, 119, 156, 166, 172, 193, 198, 207, 229, 260, 272, 277, 279, 288, 300, 328, 355, 363, 377, 403, 425, 437, 446, 472, 494, 505, 554, 567, 640, 643, 660, 688, 694, 737, 754], "q = (0, 0, 1)": [91, 91, 118, 118, 138, 138, 182, 182, 264, 264, 271, 271, 296, 296, 302, 302, 335, 335, 380, 380, 411, 411, 416, 416, 464, 464, 535, 535, 578, 578, 643, 643, 690, 690, 753, 753], "q = (1/2, 1/2, 0)": [107, 107, 130, 130, 145, 145, 185, 185, 208, 208, 258, 258, 291, 291, 316, 316, 332, 332, 386, 386, 393, 393, 428, 428, 470, 470, 532, 532, 641, 641, 654, 654, 689, 689, 738, 738]}, "dispersion_cm-1": {"(ζ, 0, 0)": {"ζ = 0": [0, 0, 0, 128, 128, 134, 147, 197, 197, 233, 233, 287, 291, 298, 298, 309, 316, 344, 344, 363, 404, 413, 413, 431, 480, 498, 498, 537, 577, 577, 638, 638, 692, 715, 720, 763], "ζ = 1/2*": [62, 87, 127, 132, 135, 151, 176, 193, 210, 210, 260, 284, 285, 299, 300, 322, 327, 340, 373, 380, 396, 411, 419, 434, 460, 481, 521, 542, 587, 635, 640, 655, 691, 695, 713, 765], "ζ = 1": [91, 91, 118, 118, 138, 138, 182, 182, 264, 264, 271, 271, 296, 296, 302, 302, 335, 335, 380, 380, 411, 411, 416, 416, 464, 464, 535, 535, 578, 578, 643, 643, 690, 690, 753, 753]}, "(ζ, ζ, 0)": {"ζ = 0": [0, 0, 0, 128, 128, 134, 147, 197, 197, 233, 233, 287, 291, 298, 298, 309, 316, 344, 344, 363, 404, 413, 413, 431, 480, 498, 498, 537, 577, 577, 638, 638, 692, 715, 720, 763], "ζ = 1/4*": [65, 87, 103, 129, 132, 140, 163, 185, 191, 238, 242, 285, 288, 290, 304, 316, 321, 343, 363, 373, 399, 407, 425, 431, 466, 487, 515, 536, 606, 625, 638, 641, 691, 705, 711, 765], "ζ = 1/2": [107, 107, 130, 130, 145, 145, 185, 185, 208, 208, 258, 258, 291, 291, 316, 316, 332, 332, 386, 386, 393, 393, 428, 428, 470, 470, 532, 532, 641, 641, 654, 654, 689, 689, 738, 738]}, "(0, 0, ζ)": {"ζ = 0": [0, 0, 0, 128, 128, 134, 147, 197, 197, 233, 233, 287, 291, 298, 298, 309, 316, 344, 344, 363, 404, 413, 413, 431, 480, 498, 498, 537, 577, 577, 638, 638, 692, 715, 720, 763], "ζ = 1/2*": [87, 87, 121, 121, 159, 197, 197, 199, 203, 257, 257, 266, 267, 285, 298, 298, 313, 361, 361, 387, 424, 424, 444, 465, 474, 474, 490, 547, 577, 577, 639, 639, 690, 691, 748, 765], "ζ = 1": [91, 91, 118, 118, 138, 138, 182, 182, 264, 264, 271, 271, 296, 296, 302, 302, 335, 335, 380, 380, 411, 411, 416, 416, 464, 464, 535, 535, 578, 578, 643, 643, 690, 690, 753, 753]}}, "density_of_states": {"bin_width_cm-1": 40, "percent_of_modes": [0, 1, 5, 8, 9, 4, 7, 11, 6, 6, 8, 7, 3, 4, 2, 4, 5, 6, 4, 1]}, "mean_frequency_cm-1": 383, "mean_frequency_by_element_cm-1": {"Fe": 234, "Os": 194, "O": 467}, "debye_temperature_of_the_mean_frequency_K": 734, "widest_gap_cm-1": 24, "branch_groups": [{"branches": 28, "range_cm-1": [0, 554], "kinetic_energy_percent": {"O": 58, "Fe": 21, "Os": 21}}, {"branches": 4, "range_cm-1": [567, 662], "kinetic_energy_percent": {"O": 96}}, {"branches": 4, "range_cm-1": [686, 766], "kinetic_energy_percent": {"O": 98}}], "zero_point_energy_meV_per_atom": 71.2, "vibrational_free_energy_meV_per_atom": {"50 K": 71, "100 K": 70, "200 K": 63, "298 K": 48, "600 K": -31, "1000 K": -190}, "vibrational_entropy_J_per_K_mol_atoms": {"50 K": 0.8, "100 K": 3.5, "200 K": 10.7, "298 K": 17.3, "600 K": 32.0, "1000 K": 44.1}, "isochoric_heat_capacity_J_per_K_mol_atoms": {"50 K": 2.0, "100 K": 6.6, "200 K": 14.3, "298 K": 18.5, "600 K": 22.9, "1000 K": 24.2}, "isochoric_specific_heat_at_298_K_J_per_g_K": 0.358, "mean_on_site_force_constant_N_per_m": {"Fe": 209, "Os": 587, "O": 233}, "rms_displacement_along_one_axis_at_298_K_Å": {"Fe": 0.065, "Os": 0.049, "O": 0.071}, "rms_displacement_along_one_axis_at_0_K_Å": {"Fe": 0.039, "Os": 0.025, "O": 0.052}, "rms_displacement_by_axis_at_298_K_Å": {"Fe": {"c": 0.058, "perpendicular to c": 0.069}, "Os": {"c": 0.046, "perpendicular to c": 0.05}, "O": {"c": 0.064, "perpendicular to c": 0.073}}}, "ground_state": {"method": "r²SCAN+U", "program": "dft", "energy_above_hull_meV_per_atom": 6, "magnetic_order": "antiferromagnetic"}, "notes_on_the_results": {"notes": ["For the interpolation, each force constant is shared among its pair's periodic images, with weights that fall as the seventh power of their distance, and the shares are then adjusted to meet Born and Huang's conditions of rotational invariance and zero stress. That leaves the modes at the superlattice's own wavevectors as they were calculated.", "With so small a gap the electrons are smeared by 0.15 eV, as a metal's are, which can put some of them across it.", "The band gap in r²SCAN+U is too small for Born charges, so the LO–TO splitting is left out near Γ, and the top of each band of modes may be too low. So may the highest frequency, and any gap between the bands may be too wide or not be real.", "The zone's boundary is listed only where a wave doubles the cell. The softest mode there has 80% of its kinetic energy on Os and 12% on O, and moves the atoms mostly perpendicular to c. Os moves furthest.", "The forces are those of its calculated antiferromagnetic order at 0 K.", "The dispersion's lines are in the reciprocal axes of the conventional cell, and run from Γ up to the wave that doubles the primitive cell. A point with * is interpolated, which is least sure for the lowest branches, and can make a real mode imaginary, or an imaginary one real. Without the LO–TO splitting, its longitudinal modes may be too low at ζ = 0, and any interpolated point is less sure.", "The remaining notes are on the crystal's structure and ground state.", "The crystal lies 6 meV per atom above another structure of this formula, one from our own calculations in space group P2_12_12.", "The crystal has moments on Os, which has no U, and in our tests on such compounds so narrow a gap in r²SCAN+U was typically a seventh of HSE06's."]}, "run_times": {"this_property": ["r²SCAN+U single point, 50 runs (spin-polarised): from 17 s (12 atoms, 8×8×8 k-mesh) to 4.2 min (24 atoms, 256 k-points) on 16 vCPUs, summing to 77 min.", "phonopy, phonon spectrum and thermal properties from given force constants (12 atoms): 3 s on 4 vCPUs (AMD EPYC).", "phonopy, phonon spectrum and thermal properties from given force constants (12 atoms): 4 s on 1 vCPU (Intel Xeon).", "phonopy, phonon density of states from given force constants (12 atoms): 2 s on 1 vCPU (Intel Xeon).", "phonopy, phonon dispersion from given force constants (12 atoms): 1 s on 1 vCPU (Intel Xeon).", "Together these used 21 vCPU-hours."]}}